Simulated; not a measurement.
{"formula": "Yb3InC", "space_group": "Pm-3m", "property": "orbital make-up of the electronic states", "method": {"name": "r²SCAN, with Löwdin's projections of the states", "program": "our DFT code", "known_error": "In our tests on 61 crystals, our DFT code and VASP agreed within 0.05 eV on a centre and 1 point on a share nine times in ten, but another choice of orbitals often changes a share by 10 to 60% of itself, and typically moves a centre by 0.1 eV, or by 0.3 for an early metal's d and 0.7 for a metal's p."}, "notes": ["Our DFT code projects the states on free atoms' orbitals, made orthogonal by Löwdin's method, and our own script averages over energy, so counts and shares are approximate.", "A shell's centre is the mean energy of the middle 80% of its filled states, over all its element's atoms, and its marks are the means around their 10% and 90% points. Its count includes its share of the bonds, so a formally empty shell has one too.", "Energies are from the Fermi level, and states are counted down to −12 eV, or −17 for Yb 5d, In 5s, In 5p and C 2p. A shell may have gaps between its marks, so its centre is a mean and needn't be a level. Weight in a distant band can pull a mark far out, and the centre too.", "Densities of states are of both spins, and are converged to about 5%, except beside narrow peaks and in dips. Those at the Fermi level are averaged over about 0.1 eV, so beside a steep edge they take in its tail.", "The rest of the states lies in shells that aren't named, such as most elements' outer s, or in no orbital, as between the atoms. Most metals' empty p shells aren't projected on, so their neighbours' counts and shares take in part of that weight.", "The d shell of Yb is wide enough to take in part of the neighbours' states, so its weight in the filled states and at the Fermi level can be too high.", "These states are calculated without spin–orbit coupling, which would split In 5p and Yb 4f.", "The remaining notes are on the crystal's structure and ground state.", "r²SCAN binds trivalent Yb too weakly, by about 0.6 eV for each Yb atom beyond its usual error, and divalent YbCl₂ by 0.4, in our tests against measurement. It also puts Yb's filled 4f levels too high, which narrows the gap of a compound of divalent Yb or closes it.", "r²SCAN can give a metal moments that are too large, or that the real one lacks, and can choose the wrong order."], "caution": "The crystal's structure or ground state is in some doubt; see the notes after the results.", "structure": {"cell": {"a": 4.887}, "sites": [["Yb", "3c", 0, 0.5, 0.5], ["In", "1a", 0, 0, 0], ["C", "1b", 0.5, 0.5, 0.5]], "relaxed_in": "r²SCAN", "starting_structure": "a calculated one from the Materials Project"}, "values": {"filled_shells": {"Yb 5d": {"electrons_per_atom": 1.7, "centre_eV": null, "lower_mark_eV": null, "upper_mark_eV": -0.3}, "Yb 4f": {"electrons_per_atom": 13.5, "centre_eV": -0.68, "lower_mark_eV": -1.1, "upper_mark_eV": -0.3}, "In 5s": {"electrons_per_atom": 1.0, "centre_eV": -5.29, "lower_mark_eV": -5.9, "upper_mark_eV": -3.4}, "In 5p": {"electrons_per_atom": 2.2, "centre_eV": -1.06, "lower_mark_eV": -2.8, "upper_mark_eV": -0.2}, "C 2p": {"electrons_per_atom": 3.2, "centre_eV": -1.74, "lower_mark_eV": -3.0, "upper_mark_eV": -0.4}}, "states_at_the_fermi_level_per_eV_per_atom": 2.33, "mean_states_per_eV_per_atom_in_ranges_from_the_fermi_level": {"−1.5 to 0 eV": 6.09, "−0.3 to 0 eV": 3.71, "0 to 0.3 eV": 1.45, "0 to 1.5 eV": 0.46}, "shares_at_the_fermi_level_percent": {"Yb 4f": 66, "Yb 5d": 16, "In 5p": 9, "C 2p": 7, "the rest": 2}, "states_at_the_fermi_level_per_eV_per_atom_of_its_element": {"Yb 5d": 0.61, "Yb 4f": 2.58, "In 5s": 0.015, "In 5p": 1.1, "C 2p": 0.76}}, "ground_state": {"method": "r²SCAN", "program": "our DFT code", "energy_above_hull_meV_per_atom": 48, "magnetic_order": "ferromagnetic"}, "notes_on_the_results": {"notes": ["Part of Yb 5d lies far down, among the s bands, which pull its lower mark down to −7.7 eV, and can pull its centre too, which comes out at −2.32 eV, so neither is given as a value.", "Within 1.5 eV of the Fermi level the density of states, per eV and atom and averaged over about 0.1 eV, is highest (14.48) at −0.75 eV. It stays above half of that from −0.93 to −0.38 eV. Within 1.5 eV of the Fermi level it is lowest (0.060) at +0.80 eV.", "The remaining notes are on the crystal's structure and ground state.", "One compound that might be among its lowest competing phases, Yb₂₈In₁₁ (structure by analogy, space group Imm2, with 39 atoms in its primitive cell), went uncalculated, so the energy above the hull may be too low.", "Spin–orbit coupling takes the ground state's density of states at the Fermi level from 2.33 to 3.20 per eV per atom. So large a change may come from a sharp peak, and is then unreliable."]}, "run_times": {"this_property": ["Our DFT code, r²SCAN single point with density of states (5 atoms, 7×7×7 k-mesh, 14×14×14 k-mesh for the density of states, spin-polarised): 40 s on 4 vCPUs (AMD EPYC)."]}}